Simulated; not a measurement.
{"title": "Diffusion of H through TaSi₂, as an interstitial", "series": ["H in silicides, between the sites", "Light impurities in TaSi₂, between the sites"], "method": "Plane-wave PAW DFT in VASP 6.6.1, in a neutral periodic cell of the ideal crystal, of fixed size, with no spin–orbit coupling. The supercells have no spin, though PBEsol tested the guest's main structures for a moment. The learned potentials PET-OMat-S 1.0 and PET-MAD-S 1.6 proposed structures and shaped the optimiser's steps, and give none of the values. r²SCAN relaxed them with quicker settings: a coarse 2×2×2 k-mesh, a smearing of 0.2 eV, a cutoff of 400 eV, and softer PAW datasets, some with fewer semicore shells. Those also gave the guest's force constants, by central differences with the host held still. Its final energies are single points at 500 eV, with the recommended or harder datasets, on a 5×4×4 mesh in the coarse mesh's density (Harris's energy), extrapolated from a smearing of 0.1 eV to none. For those each structure was given any symmetry that it had within 0.1 Å, and stretched to those datasets' lattice, which was relaxed at 800 eV. r²SCAN+rVV10, PBEsol and RPBE gave single points at those structures on the coarse mesh, stretched to each one's own lattice (for r²SCAN+rVV10 only to first order, by the pressure), and take r²SCAN's correction for the mesh and its force constants. Each relaxed its own gases and elements.", "search": "Between them the potentials found 13 forms and tried 93 paths. r²SCAN's runs on those that could matter numbered 20 for single points, 1 for relaxations and 7 for searches for saddles. Each new saddle that converged was followed down to its ends. Twenty random cases were searched again, harder and from another seed but with the same potentials. They gave no path that was over 0.02 eV (1%) lower. The guest may push out a host atom that stays near, but the crystal has no other defect. In a real film, grain boundaries are often much faster than the lattice.", "definitions": "A migration barrier is the highest saddle of the lowest path found on which the guest can travel without end in those directions, over its lowest form. Directions are on the conventional cell's three axes. The diffusivity is a lone interstitial's, from harmonic transition-state theory for each hop found, summed over the crystal's network of them. It counts only the guest's own vibrations, and leaves out the host's, tunnelling, recrossing, expansion, melting and changes of phase. The theory fails where a barrier is under a few kT, and an error of 0.1 eV is 0.75 decades at 400 °C. The activation energy and D₀ are those of the tangent to ln D against 1/kT. The permeability is the interstitials' steady flux times a film's thickness, with 1 bar of each named gas on one side and no guest on the other. It assumes a dilute solution, surfaces in equilibrium with the gases, and that no compound of the guest forms, so under a reactive gas it's only a coefficient, to be scaled down to the guest's real activity. A relaxation volume is the defect's swelling of the crystal at a fixed shape: the rise in the cell's pressure times its volume, over the bulk modulus for an even scaling of the perfect crystal. A free crystal's can differ much where the crystal is anisotropic or its atoms shift under pressure, and a small one even in sign. The strain energy is roughly what the even swelling would release, and hasn't been taken off.", "known_errors": "The main method was set against measurements of hydrogen in compounds: 1 of its activation energies was off by 22% (0.10 eV too high). That had too few cases for a verdict. Any other quantity here is unchecked. In tests, a still finer mesh moved barriers by up to 0.04 eV (3%) in eight cases, harder datasets at 600 eV by up to 0.01 eV (1%) in six, and a self-consistent density by as much in five. The fine mesh's own correction can be 0.2 eV (about 10%), so the path that the coarse one chose may not be quite the lowest. The cell's size wasn't tested. Relaxation volumes come from the coarse mesh, and were up to 12% off for five interstitials, and probably about 20% for copper's vacancy, though one doubtful test gave 50%. A hop that seemed to lie well under the highest had only one single point, which can miss its top.", "host": {"name": "TaSi₂", "structure": "CrSi₂ type", "space_group": "P6_222 (180)", "r²SCAN lattice constants, Å": [4.782, 4.781, 6.559], "r²SCAN bulk modulus, under a uniform stretch with no relaxation, GPa": 198, "supercell": "162 sites, about 13 Å or more from their images", "formation energy, eV per atom": {"r²SCAN": -0.45, "r²SCAN+rVV10": -0.48, "PBEsol": -0.58, "RPBE": -0.45}, "r²SCAN mean Bader charges, e": {"Ta": 0.93, "Si": -0.47}}, "traps": "In r²SCAN, the Si vacancy binds this guest by 0.97 eV. In r²SCAN, the Ta vacancy binds this guest by 0.57 eV. Such traps lower the effective diffusivity, but not the steady permeation by interstitials.", "values": {"migration barrier along [0 0 1], eV": {"static": {"r²SCAN": 0.42, "r²SCAN+rVV10": 0.43, "PBEsol": 0.47, "RPBE": 0.41}, "with zero-point energies": {"r²SCAN": 0.41, "r²SCAN+rVV10": 0.42, "PBEsol": 0.47, "RPBE": 0.4}}, "migration barrier in all three dimensions, eV": {"static": {"r²SCAN": 0.55, "r²SCAN+rVV10": 0.55, "PBEsol": 0.5, "RPBE": 0.51}, "with zero-point energies": {"r²SCAN": 0.51, "r²SCAN+rVV10": 0.52, "PBEsol": 0.47, "RPBE": 0.47}}, "agreement": "r²SCAN, r²SCAN+rVV10, PBEsol and RPBE put the lowest static barrier from 0.41 to 0.47 eV, a spread of 14% of r²SCAN's value.", "diffusivity in the fastest direction": {"direction, in r²SCAN at 400 °C": "along [0 0 1]", "log₁₀ D, with D in m²/s": {"100 °C": {"r²SCAN": -12.4, "r²SCAN+rVV10": -12.6, "PBEsol": -12.8, "RPBE": -12.2}, "400 °C": {"r²SCAN": -9.5, "r²SCAN+rVV10": -9.6, "PBEsol": -9.7, "RPBE": -9.3}, "800 °C": {"r²SCAN": -8.0, "r²SCAN+rVV10": -8.1, "PBEsol": -8.1, "RPBE": -7.9}}, "activation energy at 400 °C, eV": {"r²SCAN": 0.52, "r²SCAN+rVV10": 0.53, "PBEsol": 0.53, "RPBE": 0.5}, "log₁₀ D₀ at 400 °C, with D₀ in m²/s": {"r²SCAN": -5.6, "r²SCAN+rVV10": -5.6, "PBEsol": -5.7, "RPBE": -5.6}}, "diffusivity in the slowest direction": {"direction, in r²SCAN at 400 °C": "within the (0 0 1) plane", "log₁₀ D, with D in m²/s": {"100 °C": {"r²SCAN": -12.9, "r²SCAN+rVV10": -13.0, "PBEsol": -13.0, "RPBE": -12.5}, "400 °C": {"r²SCAN": -10.0, "r²SCAN+rVV10": -10.0, "PBEsol": -10.1, "RPBE": -9.8}, "800 °C": {"r²SCAN": -8.7, "r²SCAN+rVV10": -8.7, "PBEsol": -8.7, "RPBE": -8.5}}, "activation energy at 400 °C, eV": {"r²SCAN": 0.47, "r²SCAN+rVV10": 0.48, "PBEsol": 0.49, "RPBE": 0.45}, "log₁₀ D₀ at 400 °C, with D₀ in m²/s": {"r²SCAN": -6.5, "r²SCAN+rVV10": -6.4, "PBEsol": -6.4, "RPBE": -6.4}}, "r²SCAN's diffusivity of deuterium over that of H": {"100 °C": 0.79, "400 °C": 0.74, "800 °C": 0.73}, "log₁₀ of the permeability in the fastest direction, in atoms m⁻¹ s⁻¹": {"under H₂": {"100 °C": {"r²SCAN": -1.0, "r²SCAN+rVV10": -0.7, "PBEsol": 1.5, "RPBE": -2.0}, "400 °C": {"r²SCAN": 8.0, "r²SCAN+rVV10": 8.2, "PBEsol": 9.4, "RPBE": 7.6}, "800 °C": {"r²SCAN": 12.4, "r²SCAN+rVV10": 12.5, "PBEsol": 13.2, "RPBE": 12.1}}}}, "the lowest form, in r²SCAN": {"form": "The guest lies 1.72 Å from the nearest site, which is one of Si.", "guest's nearest atoms' distances, Å": {"Si": [1.86, 1.86], "Ta": [1.9, 1.9]}, "guest's Bader charge, e": -0.62, "guest's Bader volume, Å³": 4.2, "quanta of the guest's vibrations, meV": [88, 137, 179], "relaxation volume, Å³": 2.5, "strain energy of the fixed cell, eV": 0.0, "atoms around the guest (x y z from it, Å)": "Si -1.38 -0.50 1.15; Si 1.38 -0.50 -1.15; Ta -1.22 0.97 -1.08; Ta 1.22 0.97 1.08; Si -1.28 -1.78 -1.12; Si 1.28 -1.78 1.12; Si -1.13 2.41 1.10; Si 1.13 2.41 -1.10; Ta 0.00 -1.10 -3.27; Ta 0.00 -1.10 3.27"}, "the highest saddle for travel along [0 0 1], in r²SCAN": {"on a hop in which": "the guest moves 1.06 Å", "form": "The guest lies 1.32 Å from the nearest site, which is one of Si.", "guest's nearest atoms' distances, Å": {"Si": [1.64, 1.65], "Ta": [1.81]}, "guest's Bader charge, e": -0.8, "guest's Bader volume, Å³": 4.7, "quanta of the guest's vibrations across the path, meV": [182, 212], "relaxation volume, Å³": 3.8, "strain energy of the fixed cell, eV": 0.0, "atoms around the guest (x y z from it, Å)": "Si 0.04 -1.37 -0.89; Si -0.02 0.30 1.63; Ta 0.06 1.65 -0.74; Si -2.31 0.24 -0.75; Si 2.53 0.22 -0.74; Si -2.23 -1.08 1.44; Ta 0.07 -2.52 1.46; Si 2.51 -1.09 1.45; Ta -2.32 1.64 1.46; Ta 1.27 -0.44 -2.94; Si -1.13 0.86 -2.92; Ta 2.46 1.64 1.46; Si 0.13 3.06 1.46; Ta -2.33 -2.51 -0.74"}, "the highest saddle for travel in all three dimensions, in r²SCAN": {"on a hop in which": "the guest moves 1.13 Å", "form": "The guest lies 1.55 Å from the nearest site, which is one of Si.", "guest's nearest atoms' distances, Å": {"Si": [1.71, 1.8, 2.03], "Ta": [1.81]}, "guest's Bader charge, e": -0.71, "guest's Bader volume, Å³": 4.2, "quanta of the guest's vibrations across the path, meV": [132, 205], "relaxation volume, Å³": 2.9, "strain energy of the fixed cell, eV": 0.0, "atoms around the guest (x y z from it, Å)": "Si -0.90 1.20 -0.82; Si 0.37 -0.97 1.46; Ta 1.60 -0.24 -0.80; Si -0.86 -1.64 -0.83; Ta 0.39 1.82 1.39; Si -1.95 0.40 1.41; Si 0.32 0.41 -2.98; Si 1.59 2.59 -0.79; Si 2.85 0.41 1.40; Ta -3.19 -0.25 -0.79; Ta -1.99 -2.32 1.39"}, "path": {"about": "These hops can be repeated without end, with any steps between forms that differ by under 0.35 Å, which are taken to have no barrier and aren't listed. Energies here are r²SCAN's with the quicker settings, which can be 0.1 eV or more off, over form A, which is the lowest. A form with no energy wasn't fully relaxed in DFT, and its shape may be a learned potential's.", "forms": {"A": {"energy, eV": 0.0, "form": "The guest lies 1.72 Å from the nearest site, which is one of Si.", "guest's nearest atoms' distances, Å": {"Si": [1.86, 1.86], "Ta": [1.9, 1.9]}}, "B": {"energy, eV": null, "form": "The guest lies 1.44 Å from the nearest site, which is one of Si.", "guest's nearest atoms' distances, Å": {"Si": [1.64, 1.69], "Ta": [1.81]}}, "C": {"energy, eV": null, "form": "The guest lies 1.32 Å from the nearest site, which is one of Si.", "guest's nearest atoms' distances, Å": {"Si": [1.66, 1.66], "Ta": [1.8]}}, "D": {"energy, eV": null, "form": "The guest lies 1.41 Å from the nearest site, which is one of Si.", "guest's nearest atoms' distances, Å": {"Si": [1.65, 1.7], "Ta": [1.81]}}}, "hops": [{"from": "A", "to": "B", "in which": "the guest moves 1.11 Å", "top, eV": 0.43}, {"from": "C", "to": "D", "in which": "the guest moves 1.06 Å", "top, eV": 0.43}, {"from": "D", "to": "C", "in which": "the guest moves 1.06 Å", "top, eV": 0.43}, {"from": "B", "to": "A", "in which": "the guest moves 1.11 Å", "top, eV": 0.43}]}, "run_times": ["a perfect crystal, relaxed in r²SCAN in VASP, 4 runs (1 to 9 atoms): 60 to 698 s each on 32 vCPUs (AMD EPYC, Intel Xeon).", "a perfect crystal, relaxed in PBEsol in VASP, 3 runs (1 to 9 atoms): 35 to 310 s each on 32 vCPUs (AMD EPYC, Intel Xeon).", "a perfect crystal, relaxed in RPBE in VASP, 3 runs (1 to 9 atoms): 33 to 345 s each on 32 vCPUs (AMD EPYC, Intel Xeon).", "a perfect crystal, relaxed in r²SCAN+rVV10 in VASP, 3 runs (1 to 9 atoms): 73 to 308 s each on 32 vCPUs (AMD EPYC, Intel Xeon).", "a reference gas, relaxed in r²SCAN in VASP, with its vibrations (2 atoms): 197 s on 16 vCPUs (AMD EPYC).", "a reference gas, relaxed in PBEsol in VASP, with its vibrations (2 atoms): 195 s on 16 vCPUs (AMD EPYC).", "a reference gas, relaxed in RPBE in VASP, with its vibrations (2 atoms): 90 s on 16 vCPUs (AMD EPYC).", "a reference gas, relaxed in r²SCAN+rVV10 in VASP, with its vibrations (2 atoms): 550 s on 16 vCPUs (AMD EPYC).", "single points in r²SCAN and r²SCAN+rVV10 in VASP, with Bader charges by critic2, and r²SCAN's levels on the fine mesh, 7 runs (162 to 163 atoms): 3,279 to 12,084 s each on 32 vCPUs (AMD EPYC, Intel Xeon).", "a PBEsol single point in VASP, on the coarse mesh, 7 runs (162 to 163 atoms): 825 to 1,424 s each on 16 vCPUs (AMD EPYC, Intel Xeon).", "a RPBE single point in VASP, on the coarse mesh, 7 runs (162 to 163 atoms): 1,057 to 1,467 s each on 16 vCPUs (AMD EPYC, Intel Xeon).", "a search for forms and paths with the learned potential PET-OMat-S 1.0, which only proposes structures (163 atoms): 1,137 s on 8 vCPUs (AMD EPYC).", "a search for forms and paths with the learned potential PET-MAD-S 1.6, which only proposes structures (163 atoms): 1,351 s on 8 vCPUs (AMD EPYC).", "the choice of the next runs, with any further paths from the learned potential PET-OMat-S 1.0, 8 runs: 2 to 55 s each on 4 vCPUs (AMD EPYC, Intel Xeon).", "a r²SCAN single point in VASP, to screen a proposed structure, 20 runs (163 atoms): 659 to 1,366 s each on 16 vCPUs (AMD EPYC, Intel Xeon).", "a r²SCAN relaxation in VASP, with the guest's force constants (163 atoms): 3,191 s on 32 vCPUs (AMD EPYC).", "a r²SCAN search for a saddle in VASP, with the guest's force constants and a descent to its ends, 6 runs (163 atoms): 4,759 to 13,046 s each on 32 vCPUs (AMD EPYC, Intel Xeon).", "a r²SCAN search for a saddle in VASP, from an elastic band, with the guest's force constants and a descent to its ends (163 atoms): 10,915 s on 32 vCPUs (AMD EPYC).", "PBEsol single points in VASP, with and without spin, 2 runs (163 atoms): 2,972 to 3,124 s each on 16 vCPUs (AMD EPYC, Intel Xeon)."]}